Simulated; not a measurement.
{"formula": "In2TeSe", "space_group": "P-6m2", "property": "electronic permittivity and Born charges", "method": {"name": "HSE06 perturbation theory, with the ions held, on the structure from r²SCAN+rVV10", "program": "dft", "known_error": "In our tests of HSE06 on 19 crystals without moments, the electronic permittivity was typically 2% from the measured one, and at worst 35% too low."}, "notes": ["The structure's stability wasn't tested in HSE06.", "The values leave out spin–orbit coupling."], "caution": "Some of these results are doubtful; see the notes after them.", "values": {"electronic_permittivity": null, "refractive_index": null, "principal_refractive_indices": null, "birefringence": null, "reflectance_below_the_gap": null, "electronic_polarisability_Å3_per_formula_unit": null, "electronic_permittivity_tensor": null, "born_charges_e": null}, "structure": {"cell": {"a": 4.169, "c": 17.249}, "sites": [["In", "2g", 0, 0, 0.0803], ["In", "2h", "1/3", "2/3", 0.419], ["Te", "2i", "2/3", "1/3", 0.1647], ["Se", "2g", 0, 0, 0.3504]], "relaxed_in": "r²SCAN+rVV10", "starting_structure": "a calculated one, made by putting other elements into a structure from the Materials Project or the Crystallography Open Database and relaxing it with the learned potential PET-OMat"}, "ground_state": {"method": "r²SCAN+rVV10", "program": "dft", "energy_above_hull_meV_per_atom": 19, "magnetic_order": "none"}, "notes_on_the_results": {"notes": ["The numbers that follow are only as calculated, and are too unsure to count as results. The response to a field didn't converge with the k-points of our usual mesh, and no finer one was run.", "Electronic permittivity ε∞, with the ions held: 7.74 in the plane of a and b and 7.82 along c, with a mean of 7.77. Well below the gap and above the vibrations, the mean gives a refractive index of 2.787, and the birefringence is 0.013, with the higher index for a field along c.", "Born charges in e, as means over directions: In1 +1.84 (principal values +1.02, +2.25 and +2.25), In2 +2.11 (principal values +1.20, +2.56 and +2.56), Te −1.89 (principal values −2.27, −2.27 and −1.13), Se −2.06 (principal values −2.55, −2.55 and −1.10).", "Where the gap without exact exchange is narrow or closed, as it is here, HSE06's electronic permittivity can be far off.", "The remaining notes are on the crystal's structure and ground state.", "In r²SCAN+rVV10, a gap as narrow as this crystal's is often half the real one, or less."]}, "run_times": {"this_property": ["HSE06 single point (8 atoms, 54 k-points): 25 s on 16 vCPUs (AMD EPYC).", "HSE06 DFPT permittivity and Born charges with their ground state (8 atoms, 54 k-points): 10 min on 32 vCPUs (AMD EPYC).", "Together these used 5.6 vCPU-hours."]}}